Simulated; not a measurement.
{"formula": "Sc6MgHf", "space_group": "P4/mmm", "property": "orbital make-up of the electronic states", "method": {"name": "r²SCAN, with Löwdin's projections of the states", "program": "our DFT code", "known_error": "In our tests on 61 crystals, our DFT code and VASP agreed within 0.05 eV on a centre and 1 point on a share nine times in ten, but another choice of orbitals often changes a share by 10 to 60% of itself, and typically moves a centre by 0.1 eV, or by 0.3 for an early metal's d and 0.7 for a metal's p."}, "notes": ["Our DFT code projects the states on free atoms' orbitals, made orthogonal by Löwdin's method, and our own script averages over energy, so counts and shares are approximate.", "A shell's centre is the mean energy of the middle 80% of its filled states, over all its element's atoms, and its marks are the means around their 10% and 90% points. Its count includes its share of the bonds, so a formally empty shell has one too.", "Energies are from the Fermi level, and states are counted down to −17 eV. A shell may have gaps between its marks, so its centre is a mean and needn't be a level. Weight in a distant band can pull a mark far out, and the centre too.", "Densities of states are of both spins, and are converged to about 5%, except beside narrow peaks and in dips. Those at the Fermi level are averaged over about 0.1 eV, so beside a steep edge they take in its tail.", "The rest of the states lies in shells that aren't named, such as most elements' outer s, or in no orbital, as between the atoms. Most metals' empty p shells aren't projected on, so their neighbours' counts and shares take in part of that weight.", "The d shell of Sc is wide enough to take in part of the neighbours' states, so its weight in the filled states and at the Fermi level can be too high.", "These states are calculated without spin–orbit coupling, which would split Hf 5d."], "caution": "The crystal's structure or ground state is in some doubt; see the notes after the results.", "values": {"filled_shells": {"Sc 3d": {"electrons_per_atom": 1.9, "centre_eV": -0.9, "lower_mark_eV": -2.2, "upper_mark_eV": -0.2}, "Hf 5d": {"electrons_per_atom": 3.3, "centre_eV": -0.94, "lower_mark_eV": -2.1, "upper_mark_eV": -0.2}}, "states_at_the_fermi_level_per_eV_per_atom": 1.01, "mean_states_per_eV_per_atom_in_ranges_from_the_fermi_level": {"−1.5 to 0 eV": 1.14, "−0.3 to 0 eV": 1.25, "0 to 0.3 eV": 1.1, "0 to 1.5 eV": 1.36}, "shares_at_the_fermi_level_percent": {"Sc 3d": 72, "Hf 5d": 11, "the rest": 16}, "states_at_the_fermi_level_per_eV_per_atom_of_its_element": {"Sc 3d": 0.97, "Hf 5d": 0.93}}, "structure": {"cell": {"a": 4.613, "c": 9.113}, "sites": [["Sc", "1a", 0, 0, 0], ["Sc", "1b", 0, 0, 0.5], ["Sc", "4i", 0, 0.5, 0.258], ["Mg", "1c", 0.5, 0.5, 0], ["Hf", "1d", 0.5, 0.5, 0.5]], "relaxed_in": "r²SCAN", "starting_structure": "a calculated one from the Alexandria database"}, "ground_state": {"method": "r²SCAN", "program": "our DFT code", "energy_above_hull_meV_per_atom": 75, "magnetic_order": "ferromagnetic", "kind_of_order_is_decided_in_this_method": false}, "notes_on_the_results": {"notes": ["Within 1.5 eV of the Fermi level the density of states, per eV and atom and averaged over about 0.1 eV, is highest (1.62) at +0.50 eV. Within 1.5 eV of the Fermi level it is lowest (0.75) at −1.00 eV.", "The remaining notes are on the crystal's structure and ground state.", "The magnetic order is undecided, since no other order was obtained on this structure. DFT often gives a metal weak moments that the real one lacks, so this one's may not be real.", "A distortion to a lower symmetry shifts atoms by up to 0.03 Å, which is averaged out in the structure that is given."]}, "run_times": {"this_property": ["Our DFT code, r²SCAN single point with density of states (16 atoms, 192 k-points, 784-point k-mesh for the density of states, spin-polarised): 93 s on 16 vCPUs (AMD EPYC)."]}}